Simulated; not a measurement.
{"formula": "Rb2BrF", "space_group": "P4/nmm", "property": "Bader charges", "method": {"name": "r²SCAN+rVV10, with Bader's analysis of the density", "program": "our DFT code", "known_error": "In our tests on over 100 crystals, our DFT code's and VASP's mean charges of an element differed by 0.01 e in the median, and by about 0.3 e at most, in perchlorates, where our DFT code's match a calculation with all the electrons."}, "notes": ["A Bader charge is not an oxidation state: in a salt it's usually smaller, and in an alloy it also counts how the atoms share the space.", "Our own script averages the atoms' charges, and gives any maximum of the density on a bond between two like atoms of a non-metal or metalloid to those atoms.", "The remaining notes are on the crystal's structure and ground state.", "The gap of a halide in r²SCAN+rVV10 is typically 25 to 35% too narrow, by our tests."], "values": {"mean_charges_e": {"Rb": 0.86, "Br": -0.84, "F": -0.88}, "mean_basin_volumes_Å3": {"Rb": 28.2, "Br": 50.2, "F": 17.2}}, "structure": {"origin_choice": 2, "cell": {"a": 5.043, "c": 9.942}, "sites": [["Rb", "2a", 0.75, 0.25, 0], ["Rb", "2c", 0.25, 0.25, 0.3504], ["Br", "2c", 0.25, 0.25, 0.698], ["F", "2c", 0.25, 0.25, 0.092]], "relaxed_in": "r²SCAN+rVV10", "starting_structure": "a calculated one from the Alexandria database"}, "ground_state": {"method": "r²SCAN+rVV10", "program": "our DFT code", "energy_above_hull_meV_per_atom": 30, "magnetic_order": "none"}, "notes_on_the_results": {"notes": ["The basins leave out 2% of the cell, where the density is under 0.001 electrons per bohr³."]}, "run_times": {"this_property": ["Our DFT code, r²SCAN+rVV10 single point with Bader charges (8 atoms, 144 k-points): 20 s on 4 vCPUs (Intel Xeon)."]}}